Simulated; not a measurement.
{"material": "amorphous Si₅₀B₄₅Al₅ oxide", "nominal_atomic_percent": {"Al": 1.82, "B": 16.36, "O": 63.64, "Si": 18.18}, "how_its_cells_were_made": "The learned potential PET-MAD-S 1.6 cooled 6 melts of about 99 atoms (starting temperature 4100 to 4500 K) at 110 to 120 K/ps, with its pressure corrected to DFT's, to 45% of their starting temperature, and then to 300 K in a few ps. VASP, in r²SCAN+rVV10 without spin, then relaxed each glass's atoms and volume at 0 K. Springs kept the hot anions from pairing. So fast a quench leaves more disorder than a real glass has, and the composition may really crystallise or unmix.", "cell": "Number 6 of 6. One cell's values scatter about the glass's.", "atoms_in_the_cell": {"Al": 2, "B": 16, "O": 63, "Si": 18}, "structure": {"method": "A learned potential's quench, last relaxed in r²SCAN+rVV10 by our DFT code.", "cubic_cell_side_angstrom": 11.325, "positions_angstrom": {"Al": [[6.53, 10.16, 4.14], [7.62, 3.69, 7.63]], "B": [[7.14, 3.87, 4.8], [4.85, 8.51, 1.06], [4.56, 9.76, 5.21], [3.85, 5.75, 4.12], [0.12, 9.84, 7.09], [6.17, 10.29, 7.24], [1.96, 6.19, 5.32], [2.8, 9.42, 2.09], [10.19, 1.74, 2.37], [4.36, 1.79, 10.87], [7.9, 1.14, 1.37], [0.42, 5.9, 7.23], [10.62, 8.42, 5.42], [0.47, 3.21, 1.12], [6.01, 5.84, 8.96], [10.59, 4.01, 7.95]], "O": [[7.24, 2.28, 8.58], [11.02, 6.58, 8.2], [7.56, 0.02, 0.69], [5.53, 9.67, 0.83], [4.32, 6.31, 2.99], [10.92, 1.54, 3.53], [9.78, 7.71, 6.24], [1.32, 6.6, 6.45], [8.36, 4.44, 2.05], [4.18, 3.14, 10.85], [7.76, 5.03, 4.46], [5.98, 0.02, 8.01], [1.24, 10.56, 7.28], [7.2, 9.53, 10.08], [10.66, 2.47, 1.33], [3.51, 8.49, 1.39], [4.52, 1.73, 2.42], [5.84, 4.68, 1.49], [2.32, 4.67, 9.68], [5.74, 10.31, 5.88], [1.39, 5.44, 4.32], [7.98, 8.77, 1.08], [1.55, 9.15, 2.57], [8.95, 1.17, 2.25], [3.33, 9.86, 5.76], [3.02, 0.92, 6.82], [10.8, 9.23, 8.12], [4.87, 5.29, 9.5], [6.44, 0.52, 3.77], [3.61, 5.48, 0.51], [0.89, 4.15, 2.03], [7.98, 9.41, 3.66], [8.58, 6.98, 2.89], [9.33, 3.88, 7.59], [5.49, 7.3, 0.96], [7.0, 3.33, 5.97], [11.11, 3.63, 9.18], [1.15, 3.0, 11.29], [11.04, 9.67, 5.78], [6.86, 5.15, 8.2], [4.67, 2.34, 8.17], [4.49, 2.04, 4.96], [1.55, 0.18, 4.73], [3.27, 6.52, 5.11], [3.98, 4.4, 4.27], [0.5, 6.73, 2.17], [8.7, 7.77, 8.74], [11.18, 7.86, 4.32], [3.36, 10.65, 2.29], [7.1, 2.27, 1.19], [1.85, 1.36, 2.29], [6.19, 7.19, 9.26], [3.02, 3.52, 6.63], [2.04, 2.27, 8.84], [6.78, 9.13, 7.57], [3.45, 0.99, 0.2], [10.28, 5.07, 3.61], [0.22, 4.58, 7.08], [4.96, 9.32, 4.02], [6.53, 3.16, 3.58], [1.9, 2.72, 4.46], [5.42, 1.16, 10.28], [10.25, 8.95, 2.23]], "Si": [[5.47, 1.76, 3.72], [3.29, 0.84, 1.78], [0.26, 8.21, 2.78], [1.2, 1.44, 3.77], [3.31, 3.18, 5.08], [1.28, 3.41, 9.74], [7.07, 9.85, 0.33], [4.79, 5.93, 1.49], [2.26, 11.04, 6.11], [8.78, 5.45, 3.26], [10.03, 7.81, 7.86], [7.22, 8.37, 8.95], [8.69, 8.55, 2.5], [3.15, 2.27, 7.67], [5.9, 1.47, 8.75], [3.76, 4.65, 10.44], [0.44, 5.34, 3.02], [6.97, 3.67, 1.96]]}}, "density": {"method": "The volume that VASP's r²SCAN+rVV10 gave after the learned potential's quench.", "known_error": "It was 4% from the measured density (root mean square) in 45 oxide glasses and dense films.", "caution": "Some of these results are doubtful; see the notes after them.", "g_per_cm3": 1.99, "notes_on_the_results": {"caution": ["In this cell, 10% of the volume lies over 2.2 Å from any atom, where another cell of this glass has 3%. Such holes can put the density, the conductivity and the dielectric constants far under a dense film's."]}}, "thermal_conductivity": {"method": "Calculated by the harmonic theory of Allen and Feldman, in r²SCAN+rVV10 without spin, by our plane-wave PAW DFT code. That relaxed the cell's atoms again at its volume, to 0.003 eV/Å, and found its force constants by perturbation theory, at 500 eV and Γ. They were interpolated to 4×4×4 wavevectors, with the long-ranged forces of the Born charges. A mode's diffusivity sums its couplings to the others by the heat flux, and we gave that sum's delta function a Gaussian's standard deviation of 1.7 meV, which is four spacings of the lower half of the modes. The modes have Bose–Einstein statistics, and the structure is frozen at every temperature. Anharmonicity, the long free paths of sound waves, any electrons' heat and a film's interfaces are left out.", "known_error": "It usually reads low, and it failed its check on films. For about 55 bulk oxide glasses at room temperature, it gave a median 0.8 of the measured value, and 0.65 to 1.1 for eight in ten. About a quarter of those were measured as diffusivities, which we multiplied by our own heat capacities. For 19 oxide and nitride films the median was 0.8 too, but that range was 0.5 to 1.6, and it predicted the changes between one laboratory's films no better than assuming none. In–Zn and In–Ga–Zn oxides read 0.45 to 0.75, and no oxide of Hf or Zr could be checked. Other temperatures are nearly unchecked, and the cold values can be much lower still, as Si₃N₄'s was at 100 K.", "at_300_k_w_per_m_k": 0.7, "along_x_y_and_z_at_300_k_w_per_m_k": [0.761, 0.676, 0.662], "by_temperature_w_per_m_k": {"100 K": 0.348, "150 K": 0.479, "200 K": 0.574, "250 K": 0.645, "300 K": 0.7, "400 K": 0.779, "500 K": 0.833, "600 K": 0.87}}, "dielectric_response": {"method": "Perturbation theory in r²SCAN+rVV10 by our DFT code, on a shifted 2×2×2 mesh, with the ions' part from the harmonic modes at Γ. One soft mode can dominate that part in a cell.", "known_error": "These weren't themselves checked against measurements. In 356 oxide cells both constants were a median 2% above those of a method in VASP, whose static constant erred by about 25% against measured oxides. That one was 1.6 to 1.8 times too high for five of nine films with much La or Zr, and only 0.4 to 0.6 of the four highest measured constants, those of Nb₂O₅, SrTa₂O₆, LaLuO₃ and a bismuth borate.", "electronic_dielectric_constant": 2.09, "static_dielectric_constant": 3.57, "mean_born_charges_e": {"Al": 2.7, "B": 2.21, "O": -1.57, "Si": 3.23}}, "run_times": ["r²SCAN+rVV10 relaxation, perturbation theory with a field and Allen–Feldman sums in our DFT code (99 atoms): 385 s on 16 vCPUs (AMD EPYC)."]}